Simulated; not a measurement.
{"subject": "A step of wet etching: the Ge–Sn bond of GeH₂(OH)–SnH₃, attacked in water by HF₂⁻, with 3 further water molecules", "context": "The cluster is a free molecule that stands for one site of GeSn, with no lattice to hold it. The etchant is met in buffered and dilute HF. Clusters and etchants are crossed systematically, so this needn't be a workable etch, and one step's rate isn't a film's etch rate.", "cluster_smiles": "[OH][GeH2:1][SnH3:2]", "etchant_smiles": "[F-:3].F", "numbered_atoms": "1 is the centre, 2 leaves it, and 3 or an atom like it attacks. Protons on N, O, S and halogens are free to move, so the names are of the starting forms.", "total_charge": -1, "method": {"search": "A learned potential (OrbMol-v2), with a correction for the solvent that we fitted to DFT, searched at random for the complexes, intermediates and saddles, with protons passing directly or by way of the other molecules. It kept only paths on which the named etchant breaks the named bond, though a water may bind the centre too, and which leave the cluster's other bonds whole. So an attack by another of the molecules, on another bond or on a capping group may be faster. Most of that search ran on a quicker network that we taught to copy the potential, which then refined the lowest. All structures are closed shells, so no path by way of radicals, or of the solid's own electrons and holes, was searched.", "structures_and_vibrations": "B3LYP-D4 in PySCF, in a C-PCM continuum of water with SMD's radii (but at least 2 Å for metals), then converged the lowest candidates, followed each saddle downhill to both its ends by relaxations in short steps, and gave the vibrations, by differences of its forces. Its basis is def2-SVP on H to F, and def2-TZVP on heavier atoms without the main groups' f functions, with diffuse functions on N, chalcogens and halogens. Every structure, vibration and energy here is from DFT or beyond. ", "energies": "Final energies are single points by PySCF, in the def2-TZVPD basis with density fitting, in SMD's continuum of water at 25 °C, with SMD18's radii for Br and I and at least 2 Å for each metal. Elements past Kr have def2's scalar-relativistic core potentials, and there is no other relativity, no spin–orbit coupling and no counterpoise correction. The second continuum is C-PCM, with 1.2 times the van der Waals radii (1.32 Å for H, and at least 2.4 Å for metals) and no surface tensions. The values in a vacuum are on the same structures. There most ions with two or more negative charges don't bind their last electrons, which only the basis holds in. CCSD(T) is a composite estimate of its basis limit in a vacuum, with ωB97M-V's solvation energy added: Hartree–Fock in quadruple zeta, MP2's correlation extrapolated from triple and quadruple zeta (both by PySCF), and Psi4's DLPNO-CCSD(T) less its local MP2 in triple zeta, with its normal cut-offs, but for a tight one on pairs and looser ones on triples. The bases are jun-cc-pV(n+d)Z for H, B to F and Al to Cl, cc-pwCVnZ for the d block, and aug-cc-pwCVnZ less its highest diffuse shell for the heavier p block, with core potentials from Cu on. The d block's outer cores and the heavier p block's d shells are correlated, and other cores are frozen. On 14 small reactions of ours, the local approximation was 0.014 eV (0.6% of their mean size) from canonical CCSD(T) on average, and at most 0.04 eV (3%), and bound every complex a little too weakly.", "charges_and_bond_orders": "Charges, Wiberg's bond orders (both in intrinsic atomic orbitals) and frontier levels are ωB97M-V's in SMD. Atoms are numbered by their lines in that point's own structure, and angles are in degrees.", "free_energies": "A free energy adds to each method's energy the zero-point and thermal terms of a rigid rotor and harmonic oscillator, with Grimme's free-rotor entropy for soft modes, at 1 mol/L. Each state is the lowest arrangement that was found for it, with no symmetry number or entropy of conformers, so values are for one bond. Changes of conformer and of hydrogen bonds, the moves of protons away from an intermediate's centre or within the reactants' and products' complexes, and a metal's uptake of water are all taken to be fast.", "barriers_and_rates": "The barrier is the largest rise in free energy along the path, from the separate reactants, their complex, or any intermediate that is reached before that rise's top. B3LYP-D4, with estimated thermal terms, judges which minima off the path are so reached. But where such a minimum seemed deep enough to raise the barrier, and its way in lay within about 30 kJ/mol of that top, ωB97M-V at 25 °C settles it for all methods. Every method's barrier is along the path that is lowest by ωB97M-V, which needn't be its own lowest. Rates are Eyring's, with no tunnelling or recrossing. The continuum is that of pure water at 25 °C at every temperature, which is a rough stand-in for a hot or concentrated bath, and its own entropy is counted in the energy. Bringing molecules together costs a gas's entropy here, so a barrier from the separate reactants probably grows too fast with temperature, by roughly 15 kJ/mol in 100 K, and these rates give no reliable activation energy."}, "known_errors": "These calculations missed their check against measurements, in every method. On 31 measured rates of molecules in water, ωB97M-V's barriers are 13 kJ/mol (17%) off on average, which is over a hundredfold in rate. It orders 49 of 53 clearly different pairs of molecules' rates rightly, but its differences are about as far off as the measured ones are large. Against 19 etch rates of Si, Ge and their compounds, each taken as one site's barrier, it's 27 kJ/mol (30%) off, and orders only 16 of 21 clear pairs rightly, so it doesn't predict selectivities. Its 22 activation energies are 30 kJ/mol (51%) too low on average. No molecule tested an oxidation, fluoride's attack on Si, or any bond of Si or Ge but Si–O, and nothing tested HfO₂, ZrO₂, a low-k film or any III–V compound but AlN. In our own tests, three new searches in place of the one, with an earlier and less thorough way of following them up, moved 102 barriers by 4 kJ/mol (6%) on average, 13 of them by over 10, and by at most 26. Converging and vibrating the structures again in a triple-zeta basis on every atom moved 21 smaller cases' barriers by 1.2 kJ/mol (1.4%) on average, and by at most 4. The forces leave out the grid's response. Adding it, on a finer grid, moved 34 structures' free energies by 0.3 kJ/mol on average (0.4% of a typical barrier), and by at most 3.", "separate_reactants": {"about": "The zero of every level is the cluster alone at 1 mol/L, and the etchant together with its waters at 1 mol/L, each in the continuum. The etchant's waters are arranged as in a further search, for forms with fewer hydrogen bonds, whose softer vibrations lower the free energy. ", "cluster": {"centre": "Ge2", "centre's_charge": 0.6, "centre's_neighbours": [{"atoms": "Ge2–Sn3", "group": "SnH₃, which leaves", "length_ang": 2.619, "bond_order": 0.94, "charge": 0.57}, {"atoms": "Ge2–O1", "group": "OH", "length_ang": 1.839, "bond_order": 0.73, "charge": -0.9, "hydrogen_bonds_accepted": 0, "angle_from_the_leaving_atom": 110}, {"atoms": "Ge2–H5", "group": "H", "length_ang": 1.547, "bond_order": 0.93, "charge": -0.11, "angle_from_the_leaving_atom": 113}, {"atoms": "Ge2–H6", "group": "H", "length_ang": 1.54, "bond_order": 0.95, "charge": -0.1, "angle_from_the_leaving_atom": 115}], "highest_filled_eV": -9.3, "lowest_empty_eV": 0.994}, "etchant_with_its_waters": {"molecules": "HF₂⁻ + 3 H₂O", "highest_filled_eV": -11.33, "imaginary_modes_counted_as_real_per_cm": ["52i"]}}, "mechanism": "direct: no adduct of the new group was found to lie on the path", "lowest_path_found": [{"point": "the reactants' complex", "molecules": "GeSnH₆O + HF₂⁻ + 3 H₂O", "free_energy_at_25_C_kJ_per_mol": {"ωB97M-V": 34.7, "PBE0-D3(BJ)": 30.6, "r²SCAN-D4": 24.5, "LC-ωPBE-D3(BJ)": 38.0, "ωB97M-V in C-PCM": 26.8}, "energy_without_thermal_terms_by_ωB97M-V_kJ_per_mol": -38.0, "centre": "Ge2", "centre's_charge": 0.58, "centre's_neighbours": [{"atoms": "Ge2–Sn3", "group": "SnH₃, which leaves", "length_ang": 2.621, "bond_order": 0.94, "charge": 0.56}, {"atoms": "Ge2–O1", "group": "OH", "length_ang": 1.834, "bond_order": 0.74, "charge": -0.87, "hydrogen_bonds_accepted": 1, "angle_from_the_leaving_atom": 111}, {"atoms": "Ge2–H10", "group": "H", "length_ang": 1.546, "bond_order": 0.93, "charge": -0.11, "angle_from_the_leaving_atom": 113}, {"atoms": "Ge2–H11", "group": "H", "length_ang": 1.544, "bond_order": 0.94, "charge": -0.1, "angle_from_the_leaving_atom": 114}], "imaginary_modes_counted_as_real_per_cm": ["11i"]}, {"point": "held point 1", "what": "No lower saddle was found for this part, in which Ge2–F4 forms and Ge2–Sn3 breaks. In its place this is the structure relaxed with Ge2–Sn3 held apart, from which DFT falls to the bonded side when it's let go.", "force_left_on_that_bond_eV_per_ang": 0.08, "free_energy_at_25_C_kJ_per_mol": {"ωB97M-V": 109.2, "PBE0-D3(BJ)": 110.8, "r²SCAN-D4": 101.9, "LC-ωPBE-D3(BJ)": 131.0, "ωB97M-V in C-PCM": 103.0}, "energy_without_thermal_terms_by_ωB97M-V_kJ_per_mol": 47.7, "centre": "Ge2", "centre's_charge": 1.24, "centre's_neighbours": [{"atoms": "Ge2–Sn3", "group": "SnH₃, which leaves", "length_ang": 4.187, "bond_order": 0.03, "charge": -0.24}, {"atoms": "Ge2–O1", "group": "OH", "length_ang": 1.795, "bond_order": 0.76, "charge": -0.8, "hydrogen_bonds_accepted": 1, "angle_from_the_leaving_atom": 75}, {"atoms": "Ge2–F4", "group": "F", "length_ang": 1.81, "bond_order": 0.57, "charge": -0.58, "hydrogen_bonds_accepted": 1, "angle_from_the_leaving_atom": 169}, {"atoms": "Ge2–H10", "group": "H", "length_ang": 1.523, "bond_order": 0.92, "charge": -0.08, "angle_from_the_leaving_atom": 87}, {"atoms": "Ge2–H11", "group": "H", "length_ang": 1.52, "bond_order": 0.93, "charge": -0.07, "angle_from_the_leaving_atom": 66}]}, {"point": "intermediate 1", "what": "an intermediate with the bond broken and a new group on the centre", "molecules": "GeH₃OF + SnH₃⁻ + HF + 3 H₂O", "free_energy_at_25_C_kJ_per_mol": {"ωB97M-V": 99.3, "PBE0-D3(BJ)": 94.8, "r²SCAN-D4": 85.8, "LC-ωPBE-D3(BJ)": 118.4, "ωB97M-V in C-PCM": 86.9}, "energy_without_thermal_terms_by_ωB97M-V_kJ_per_mol": 29.0, "centre": "Ge2", "centre's_charge": 1.24, "centre's_neighbours": [{"atoms": "Ge2–Sn3", "group": "SnH₃, which leaves", "length_ang": 4.028, "bond_order": 0.03, "charge": -0.2}, {"atoms": "Ge2–O1", "group": "OH", "length_ang": 1.791, "bond_order": 0.79, "charge": -0.86, "hydrogen_bonds_accepted": 1, "angle_from_the_leaving_atom": 90}, {"atoms": "Ge2–F5", "group": "F", "length_ang": 1.8, "bond_order": 0.59, "charge": -0.6, "hydrogen_bonds_accepted": 0, "angle_from_the_leaving_atom": 162}, {"atoms": "Ge2–H10", "group": "H", "length_ang": 1.526, "bond_order": 0.91, "charge": -0.1, "angle_from_the_leaving_atom": 59}, {"atoms": "Ge2–H11", "group": "H", "length_ang": 1.523, "bond_order": 0.92, "charge": -0.09, "angle_from_the_leaving_atom": 81}]}, {"point": "saddle 1", "what": "Between the two ends of its descents, Ge2–F5 forms and H15 moves from F5 to O7.", "unstable_mode_per_cm": "135i", "that_mode_mostly_changes": ["F5–H15", "Ge2–F5", "O7–H15"], "free_energy_at_25_C_kJ_per_mol": {"ωB97M-V": 101.0, "PBE0-D3(BJ)": 98.1, "r²SCAN-D4": 82.1, "LC-ωPBE-D3(BJ)": 123.5, "ωB97M-V in C-PCM": 86.4}, "energy_without_thermal_terms_by_ωB97M-V_kJ_per_mol": 33.6, "centre": "Ge2", "centre's_charge": 1.22, "centre's_neighbours": [{"atoms": "Ge2–Sn3", "group": "SnH₃, which leaves", "length_ang": 4.989, "bond_order": 0, "charge": -0.14}, {"atoms": "Ge2–O1", "group": "OH", "length_ang": 1.801, "bond_order": 0.76, "charge": -0.84, "hydrogen_bonds_accepted": 1, "angle_from_the_leaving_atom": 48}, {"atoms": "Ge2–F4", "group": "F", "length_ang": 1.845, "bond_order": 0.51, "charge": -0.65, "hydrogen_bonds_accepted": 0, "angle_from_the_leaving_atom": 101}, {"atoms": "Ge2–F5", "group": "F", "length_ang": 2.339, "bond_order": 0.18, "charge": -0.61, "hydrogen_bonds_accepted": 1, "angle_from_the_leaving_atom": 83}, {"atoms": "Ge2–H10", "group": "H", "length_ang": 1.519, "bond_order": 0.92, "charge": -0.1, "angle_from_the_leaving_atom": 153}, {"atoms": "Ge2–H11", "group": "H", "length_ang": 1.522, "bond_order": 0.91, "charge": -0.11, "angle_from_the_leaving_atom": 68}], "other_changing_bonds": [{"atoms": "F5–H15", "length_ang": 1.166, "bond_order": 0.38}, {"atoms": "O7–H15", "length_ang": 1.181, "bond_order": 0.45}]}, {"point": "intermediate 2", "what": "an intermediate with the bond broken and a new group on the centre", "molecules": "GeH₃OF₂⁻ + SnH₃⁻ + H₃O⁺ + 2 H₂O", "free_energy_at_25_C_kJ_per_mol": {"ωB97M-V": 100.4, "PBE0-D3(BJ)": 98.7, "r²SCAN-D4": 83.6, "LC-ωPBE-D3(BJ)": 121.2, "ωB97M-V in C-PCM": 88.6}, "energy_without_thermal_terms_by_ωB97M-V_kJ_per_mol": 23.8, "centre": "Ge2", "centre's_charge": 1.24, "centre's_neighbours": [{"atoms": "Ge2–Sn3", "group": "SnH₃, which leaves", "length_ang": 4.669, "bond_order": 0, "charge": -0.2}, {"atoms": "Ge2–O1", "group": "OH", "length_ang": 1.831, "bond_order": 0.69, "charge": -0.85, "hydrogen_bonds_accepted": 1, "angle_from_the_leaving_atom": 82}, {"atoms": "Ge2–F4", "group": "F", "length_ang": 1.896, "bond_order": 0.46, "charge": -0.68, "hydrogen_bonds_accepted": 0, "angle_from_the_leaving_atom": 80}, {"atoms": "Ge2–F5", "group": "F", "length_ang": 2.019, "bond_order": 0.34, "charge": -0.63, "hydrogen_bonds_accepted": 1, "angle_from_the_leaving_atom": 100}, {"atoms": "Ge2–H10", "group": "H", "length_ang": 1.528, "bond_order": 0.89, "charge": -0.13, "angle_from_the_leaving_atom": 37}, {"atoms": "Ge2–H11", "group": "H", "length_ang": 1.528, "bond_order": 0.9, "charge": -0.12, "angle_from_the_leaving_atom": 161}]}, {"point": "saddle 2", "what": "Between the two ends of its descents, H19 moves from O6 to Sn3.", "unstable_mode_per_cm": "1310i", "that_mode_mostly_changes": ["O6–H19", "Sn3–H19"], "free_energy_at_25_C_kJ_per_mol": {"ωB97M-V": 115.3, "PBE0-D3(BJ)": 115.1, "r²SCAN-D4": 93.4, "LC-ωPBE-D3(BJ)": 130.3, "ωB97M-V in C-PCM": 101.3}, "energy_without_thermal_terms_by_ωB97M-V_kJ_per_mol": 46.1, "centre": "Ge2", "centre's_charge": 1.23, "centre's_neighbours": [{"atoms": "Ge2–Sn3", "group": "SnH₄, which leaves", "length_ang": 4.7, "bond_order": 0, "charge": 0.14}, {"atoms": "Ge2–O1", "group": "OH", "length_ang": 1.83, "bond_order": 0.7, "charge": -0.84, "hydrogen_bonds_accepted": 1, "angle_from_the_leaving_atom": 65}, {"atoms": "Ge2–F4", "group": "F", "length_ang": 1.946, "bond_order": 0.4, "charge": -0.65, "hydrogen_bonds_accepted": 1, "angle_from_the_leaving_atom": 103}, {"atoms": "Ge2–F5", "group": "F", "length_ang": 1.955, "bond_order": 0.4, "charge": -0.66, "hydrogen_bonds_accepted": 1, "angle_from_the_leaving_atom": 76}, {"atoms": "Ge2–H10", "group": "H", "length_ang": 1.529, "bond_order": 0.89, "charge": -0.14, "angle_from_the_leaving_atom": 54}, {"atoms": "Ge2–H11", "group": "H", "length_ang": 1.528, "bond_order": 0.9, "charge": -0.12, "angle_from_the_leaving_atom": 167}], "other_changing_bonds": [{"atoms": "Sn3–H19", "length_ang": 1.965, "bond_order": 0.6}, {"atoms": "O6–H19", "length_ang": 1.288, "bond_order": 0.34}]}, {"point": "the products' complex", "molecules": "GeH₃OF₂⁻ + SnH₄ + 3 H₂O", "free_energy_at_25_C_kJ_per_mol": {"ωB97M-V": 19.7, "PBE0-D3(BJ)": 38.9, "r²SCAN-D4": 21.2, "LC-ωPBE-D3(BJ)": 29.0, "ωB97M-V in C-PCM": 16.5}, "energy_without_thermal_terms_by_ωB97M-V_kJ_per_mol": -46.6, "centre": "Ge2", "centre's_charge": 1.23, "centre's_neighbours": [{"atoms": "Ge2–Sn3", "group": "SnH₄, which leaves", "length_ang": 4.419, "bond_order": 0, "charge": 0.62}, {"atoms": "Ge2–O1", "group": "OH", "length_ang": 1.823, "bond_order": 0.71, "charge": -0.85, "hydrogen_bonds_accepted": 1}, {"atoms": "Ge2–F4", "group": "F", "length_ang": 1.969, "bond_order": 0.39, "charge": -0.67, "hydrogen_bonds_accepted": 1}, {"atoms": "Ge2–F5", "group": "F", "length_ang": 1.933, "bond_order": 0.41, "charge": -0.66, "hydrogen_bonds_accepted": 1}, {"atoms": "Ge2–H10", "group": "H", "length_ang": 1.53, "bond_order": 0.9, "charge": -0.13}, {"atoms": "Ge2–H11", "group": "H", "length_ang": 1.529, "bond_order": 0.89, "charge": -0.14}]}], "barrier": {"at_25_C_kJ_per_mol": {"ωB97M-V": 115.3, "PBE0-D3(BJ)": 115.1, "r²SCAN-D4": 101.9, "LC-ωPBE-D3(BJ)": 131.0, "ωB97M-V in C-PCM": 103.0}, "range_over_the_methods_kJ_per_mol": 29.1, "that_range_as_percent_of_ωB97M-V's_barrier": 25, "by_ωB97M-V_it_runs": "from the separate reactants to saddle 2", "its_parts_by_ωB97M-V_kJ_per_mol": {"energy_in_a_vacuum": -41.0, "the_continuum": 87.1, "zero_point_energy": 5.1, "thermal_enthalpy": -7.3, "minus_T_times_entropy": 71.4}, "the_same_rise_by_the_structures'_B3LYP-D4_kJ_per_mol": 125.0}, "rates": [{"celsius": 25, "barrier_by_ωB97M-V_kJ_per_mol": 115.3, "log10_of_the_rate_per_second_with_1_mol_per_L_of_etchant": {"ωB97M-V": -7.4, "PBE0-D3(BJ)": -7.4, "r²SCAN-D4": -5.1, "LC-ωPBE-D3(BJ)": -10.2, "ωB97M-V in C-PCM": -5.3}, "log10_of_the_dilute_rate_constant_from_the_separate_reactants_by_ωB97M-V_L_per_mol_s": -7.4}, {"celsius": 80, "barrier_by_ωB97M-V_kJ_per_mol": 127.7, "log10_of_the_rate_per_second_with_1_mol_per_L_of_etchant": {"ωB97M-V": -6.0, "PBE0-D3(BJ)": -6.0, "r²SCAN-D4": -3.8, "LC-ωPBE-D3(BJ)": -8.2, "ωB97M-V in C-PCM": -4.0}}], "other_minima": [{"point": "intermediate 3", "what": "an adduct", "molecules": "GeSnH₇OF + F⁻ + 3 H₂O", "free_energy_at_25_C_kJ_per_mol": {"ωB97M-V": 30.3, "PBE0-D3(BJ)": 32.9, "r²SCAN-D4": 27.8, "LC-ωPBE-D3(BJ)": 35.5, "ωB97M-V in C-PCM": 30.3}, "energy_without_thermal_terms_by_ωB97M-V_kJ_per_mol": -46.4, "centre": "Ge2", "centre's_charge": 0.63, "centre's_neighbours": [{"atoms": "Ge2–Sn3", "group": "SnH₃, which leaves", "length_ang": 2.614, "bond_order": 0.94, "charge": 0.55}, {"atoms": "Ge2–O1", "group": "OH₂", "length_ang": 2.385, "bond_order": 0.22, "charge": -0.78, "hydrogen_bonds_accepted": 0, "angle_from_the_leaving_atom": 89}, {"atoms": "Ge2–F4", "group": "F", "length_ang": 1.893, "bond_order": 0.47, "charge": -0.67, "hydrogen_bonds_accepted": 0, "angle_from_the_leaving_atom": 98}, {"atoms": "Ge2–H10", "group": "H", "length_ang": 1.536, "bond_order": 0.94, "charge": -0.1, "angle_from_the_leaving_atom": 120}, {"atoms": "Ge2–H11", "group": "H", "length_ang": 1.536, "bond_order": 0.94, "charge": -0.1, "angle_from_the_leaving_atom": 121}], "imaginary_modes_counted_as_real_per_cm": ["15i"]}], "net_reaction": {"about": "That bond's reaction with the neutral reagent, between separate molecules in the continuum with no explicit water, each at 1 mol/L but for water, which is pure. Against eight measured equilibria, ωB97M-V's net reactions are 28 kJ/mol (109%) too favourable for the four in which HF replaces a borate's OH, and 6 (47%) off on average for the rest. Against the NBS tables (Wagman et al., J. Phys. Chem. Ref. Data 11, Suppl. 2, 1982), ωB97M-V in SMD hydrates a lone HF 14 kJ/mol (43%) too weakly, and a water 4 kJ/mol (16%) too strongly, which by itself makes the side with HF too high.", "smiles": "F + [OH][GeH2][SnH3] >> [OH][GeH2][F] + [SnH4]", "free_energy_at_25_C_kJ_per_mol": {"ωB97M-V": -39.6, "PBE0-D3(BJ)": -25.4, "r²SCAN-D4": -38.5, "LC-ωPBE-D3(BJ)": -37.2, "CCSD(T)": -29.2, "ωB97M-V in C-PCM": -38.1}, "energy_without_thermal_terms_by_ωB97M-V_kJ_per_mol": -30.4}, "other_saddles_or_held_points": {"about": "These are the structures' own B3LYP-D4 energies, with no thermal terms, above the reactants' complex. None is on the paths above.", "list": [{"between": ["the reactants' complex", "intermediate 3"], "is_a_saddle": true, "energy_kJ_per_mol": 60.9, "changing_bonds_ang": ["O–H 1.47", "Ge–F 4.87", "F–H 0.99"]}, {"between": ["intermediate 1", "an intermediate with the bond broken and a new group on the centre"], "is_a_saddle": true, "energy_kJ_per_mol": 90.9, "changing_bonds_ang": ["Ge–F 2.27", "F–H 1.22", "O–H 1.14"]}, {"between": ["an intermediate with the bond broken and a new group on the centre", "an intermediate with the bond broken and a new group on the centre"], "is_a_saddle": true, "energy_kJ_per_mol": 100.9, "changing_bonds_ang": ["O–H 1.26", "Ge–F 2.03", "F–H 1.79", "O–H 1.16"]}, {"between": ["the products' complex", "intermediate 1"], "is_a_saddle": true, "energy_kJ_per_mol": 102.8, "changing_bonds_ang": ["Sn–H 1.96", "O–H 1.30"]}, {"between": ["the products' complex", "an intermediate with the bond broken and a new group on the centre"], "is_a_saddle": true, "energy_kJ_per_mol": 106.4, "changing_bonds_ang": ["O–H 1.53", "Sn–H 1.99", "O–H 1.03", "O–H 1.26"]}, {"between": ["an intermediate with the bond broken and a new group on the centre", "an adduct"], "is_a_saddle": true, "energy_kJ_per_mol": 107.1, "changing_bonds_ang": ["Ge–Sn 3.53", "Ge–O 2.91"]}]}, "starts_in_the_search": 8242, "series": ["MH₂(OH)–M′H₃, in which what changes is the elements M and M′", "GeH₂(OH)–SnH₃ with each etchant"], "structures_ang": {"the separate cluster": ["O -2.188 -0.369 0.430", "Ge -0.466 -1.012 0.365", "Sn 1.177 0.925 -0.275", "H -2.415 0.097 -0.390", "H -0.464 -2.180 -0.650", "H -0.284 -1.564 1.792", "H 0.650 1.684 -1.721", "H 2.761 0.315 -0.523", "H 1.230 2.103 0.971"], "the reactants' complex": ["O 0.044 -1.152 1.293", "Ge 1.485 -0.120 1.761", "Sn 0.791 2.396 2.006", "F 1.241 0.061 -2.362", "F -0.114 1.642 -1.424", "O 0.433 -2.248 -1.224", "O -2.256 -1.965 -1.691", "O -1.932 0.257 -0.006", "H -0.691 -0.609 0.911", "H 2.547 -0.359 0.664", "H 1.976 -0.761 3.077", "H -0.898 2.594 1.809", "H 1.218 2.961 3.572", "H 1.608 3.368 0.854", "H 0.569 0.859 -1.894", "H 0.782 -1.446 -1.679", "H 0.357 -1.960 -0.282", "H -2.401 -1.734 -2.621", "H -1.281 -2.133 -1.616", "H -2.165 -0.473 -0.623", "H -1.314 0.823 -0.525"], "held point 1": ["O -0.534 0.023 -0.013", "Ge 0.561 0.719 -1.254", "Sn 2.264 -2.977 -0.268", "F -0.032 2.424 -1.393", "F -0.088 0.035 2.365", "O -3.053 0.040 -0.797", "O -2.820 2.639 -1.628", "O 2.725 -0.076 2.476", "H -1.503 -0.029 -0.282", "H 0.285 0.121 -2.627", "H 1.950 0.822 -0.646", "H 3.425 -2.097 0.814", "H 3.079 -4.546 0.106", "H 1.115 -3.197 1.105", "H -0.286 0.038 1.373", "H -3.678 -0.047 -0.062", "H -3.099 0.990 -1.072", "H -3.166 3.303 -1.011", "H -1.848 2.699 -1.542", "H 1.749 -0.052 2.461", "H 2.955 -0.829 1.894"], "intermediate 1": ["O 0.424 -1.970 0.906", "Ge -1.169 -1.825 1.712", "Sn -2.110 1.290 -0.662", "F 2.128 -0.067 1.759", "F -1.003 -2.898 3.147", "O 0.129 -1.372 -1.802", "O 2.067 0.519 -2.140", "O 1.662 1.683 0.221", "H 1.075 -1.314 1.251", "H -1.395 -0.434 2.297", "H -2.204 -2.509 0.829", "H -0.910 2.220 0.332", "H -2.610 2.791 -1.522", "H -3.371 1.520 0.600", "H 1.822 1.067 -2.901", "H 0.297 -1.662 -0.875", "H 1.374 -0.192 -2.096", "H 1.814 1.306 -0.697", "H -0.639 -0.770 -1.702", "H 0.699 1.892 0.261", "H 1.919 0.724 1.081"], "saddle 1": ["O -0.562 1.470 -0.385", "Ge -1.998 1.481 0.702", "Sn 2.895 1.130 1.615", "F -2.236 3.308 0.791", "F -1.861 -0.854 0.678", "O -0.118 -0.104 -2.545", "O 0.268 -1.787 1.006", "O 1.175 -2.194 -1.414", "H 0.273 1.647 0.113", "H -3.261 1.123 -0.062", "H -1.700 1.233 2.174", "H 1.525 2.148 1.000", "H 2.963 0.248 0.044", "H 1.703 -0.084 2.261", "H -0.801 -1.309 0.847", "H -0.321 0.469 -1.761", "H -0.984 -0.353 -2.904", "H 0.659 -1.972 0.090", "H 0.855 -1.107 1.435", "H 0.831 -3.023 -1.782", "H 0.697 -1.470 -1.901"], "intermediate 2": ["O 1.313 0.333 -2.065", "Ge 0.979 -1.432 -1.712", "Sn 0.826 0.148 2.679", "F 2.790 -1.694 -1.215", "F -0.914 -1.033 -2.289", "O -0.103 2.047 -0.524", "O -2.098 0.493 -0.739", "O -2.411 -0.799 1.477", "H 2.266 0.493 -1.964", "H 0.438 -1.739 -0.317", "H 1.067 -2.391 -2.899", "H 0.969 1.790 1.924", "H 2.399 -0.361 1.980", "H 1.608 0.731 4.191", "H -1.672 -0.175 -1.396", "H -1.342 1.188 -0.576", "H 0.279 1.993 0.379", "H -2.252 -0.004 0.141", "H 0.490 1.477 -1.084", "H -3.081 -0.402 2.057", "H -1.553 -0.662 1.951"], "saddle 2": ["O 0.900 -1.479 0.211", "Ge 0.517 -0.880 1.897", "Sn -1.777 1.296 -1.580", "F 2.259 -0.012 1.896", "F -1.215 -1.785 1.845", "O 1.368 0.495 -1.485", "O -1.667 -2.528 -0.667", "O 2.605 2.063 0.302", "H 0.122 -1.920 -0.191", "H -0.180 0.478 1.991", "H 0.962 -1.781 3.049", "H -2.836 -0.107 -1.749", "H -2.509 1.988 -0.142", "H -2.529 2.326 -2.788", "H -1.719 -2.301 0.290", "H 1.254 -0.297 -0.871", "H 1.829 1.175 -0.912", "H -2.074 -1.764 -1.115", "H 0.146 0.893 -1.573", "H 2.044 2.791 0.610", "H 2.499 1.349 0.982"], "the products' complex": ["O 0.758 -0.367 1.138", "Ge -0.414 0.736 1.995", "Sn -0.387 0.825 -2.422", "F 0.749 2.277 1.610", "F -1.512 -0.812 2.359", "O 0.332 -2.537 -0.445", "O 2.732 1.485 0.051", "O -2.349 -2.501 0.424", "H 1.497 0.136 0.739", "H -0.179 0.944 3.493", "H -1.522 1.365 1.150", "H -1.669 0.147 -1.518", "H 0.209 2.224 -1.639", "H -0.956 1.255 -3.983", "H 2.061 1.973 0.586", "H 0.446 -2.210 -1.351", "H 0.490 -1.739 0.123", "H 2.450 1.617 -0.867", "H 0.876 -0.319 -2.589", "H -2.135 -1.874 1.150", "H -1.476 -2.624 -0.007"], "intermediate 3": ["O 1.538 0.007 -0.830", "Ge 0.375 2.087 -0.931", "Sn -1.844 0.803 -0.421", "F -0.363 3.826 -1.051", "F 1.559 -0.929 1.572", "O 0.080 -2.160 -1.833", "O -0.032 -2.819 0.832", "O 0.591 1.062 2.939", "H 1.578 -0.328 0.113", "H 0.954 2.070 -2.354", "H 1.368 2.417 0.193", "H -1.688 -0.256 0.914", "H -2.319 -0.122 -1.790", "H -3.096 1.932 -0.084", "H 0.570 -2.092 1.170", "H -0.789 -1.812 -2.087", "H 1.052 -0.702 -1.311", "H -0.034 -2.459 -0.895", "H -0.913 -2.581 1.159", "H 0.956 0.297 2.413", "H 0.456 1.760 2.282"]}, "run_times": ["search by a learned potential (OrbMol-v2) plus a model of solvation, 2 runs (12 to 21 atoms): 333 to 881 s each on 16 vCPUs (AMD EPYC).", "convergence of saddles, with the descents to their ends, by B3LYP-D4 in C-PCM water, in PySCF, 10 runs (21 atoms): 437 to 1,827 s each on 8 vCPUs (AMD EPYC, Intel Xeon).", "relaxation of the lowest candidates by B3LYP-D4 in C-PCM water, in PySCF, 5 runs (21 atoms): 334 to 583 s each on 8 vCPUs (AMD EPYC, Intel Xeon).", "vibrations by B3LYP-D4 in C-PCM water, in PySCF, 8 runs (21 atoms): 354 to 609 s each on 16 vCPUs (AMD EPYC, Intel Xeon).", "def2-TZVPD single points in PySCF, in four functionals in SMD water, and in ωB97M-V also in C-PCM and a vacuum, 15 runs (2 to 21 atoms): 11 to 652 s each on 4 vCPUs (AMD EPYC, Intel Xeon).", "search by a learned potential (OrbMol-v2) plus a model of solvation, 4 runs (2 to 9 atoms): 11 to 30 s each on 4 vCPUs (AMD EPYC).", "relaxation of the lowest candidates by B3LYP-D4 in C-PCM water, in PySCF, 5 runs (2 to 12 atoms): 12 to 111 s each on 4 vCPUs (AMD EPYC).", "vibrations by B3LYP-D4 in C-PCM water, in PySCF, 5 runs (2 to 12 atoms): 7 to 189 s each on 4 vCPUs (AMD EPYC)."]}